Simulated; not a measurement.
{"formula": "Ba2ZrRuO6", "space_group": "Fm-3m", "property": "relaxed structure and formation energy", "method": {"name": "r²SCAN", "program": "dft", "known_error": "On oxides and halides in our tests, it missed measured formation enthalpies by 0.07 eV per atom and volumes by 1% on average. Its competing phases and elements may have used any of our builds. Put on one zero, their energies agreed within 0.13 meV per atom in nine of ten, but about one magnetic run in fifty ended in another state."}, "notes": ["A learned potential took the relaxation's first steps, and DFT finished it. No distortion of lower symmetry was looked for, except any that an order of spins or orbitals brings, so the crystal may be unstable against one.", "The hull is built from a list of measured and predicted phases of these elements, in the same method. Most of those were relaxed by a learned potential and then loosely by DFT, which in a few left the potential's cell as it was.", "In our tests the cohesive energies of 22 transition metals missed by 0.4 eV per atom on average, and a compound carries its elements' errors in proportion.", "The states at the Fermi level are averaged over about 0.1 eV.", "The formation energy is relative to bcc Ba, ω-Zr (lower in r²SCAN than its usual form), hcp Ru and O₂ molecules.", "Our list of phases has no other structure of this formula, so none was compared.", "Without a U, r²SCAN can turn an insulating oxide or halide with moments into a metal.", "The calculation leaves out spin–orbit coupling, which is strong on Ru, and can change or remove the moments, and with them the order and any gap.", "r²SCAN can give a metal moments that are too large, or that the real one lacks, and can choose the wrong order."], "caution": "Some of these results are doubtful; see the notes after them.", "structure": {"cell": {"a": 8.195}, "sites": [["Ba", "8c", 0.25, 0.25, 0.25], ["Zr", "4a", 0, 0, 0], ["Ru", "4b", 0.5, 0.5, 0.5], ["O", "24e", 0.2554, 0, 0]], "relaxed_in": "r²SCAN", "before_relaxation": {"source": "a calculated one from the Alexandria database", "space_group": "Fm-3m", "cell": {"a": 8.295}, "sites": [["Ba", "8c", 0.25, 0.25, 0.25], ["Zr", "4a", 0, 0, 0], ["Ru", "4b", 0.5, 0.5, 0.5], ["O", "24e", 0.2554, 0, 0]]}}, "values": {"formation_energy_eV_per_atom": -2.829, "energy_above_hull_meV_per_atom": 0, "cohesive_energy_eV_per_atom": 6.14, "band_gap_eV": 0.0, "states_at_fermi_level_per_eV_per_atom": 0.25, "unenhanced_sommerfeld_coefficient_mJ_per_K2_per_mol_of_atoms": 0.6, "density_g_per_cm3": 6.79, "volume_Å3_per_atom": 13.76, "magnetic_order": "ferromagnetic", "kind_of_order_is_decided_in_this_method": true, "net_moment_μB_per_formula_unit": 2.0, "dimensions_of_bonding": 3, "is_polar": false, "nearest_neighbours_Å": {"Ru–O": 2.0, "Zr–O": 2.09, "Ba–O": 2.9}, "neighbours": {"Ba": "12 O at 2.90 Å [BaO₁₂ cuboctahedron]", "Zr": "6 O at 2.09 Å [ZrO₆ octahedron]", "Ru": "6 O at 2.00 Å [RuO₆ octahedron]", "O": "1 Ru at 2.00 Å, 1 Zr at 2.09 Å (Ru–O–Zr 180°) and 4 Ba at 2.90 Å"}, "shortest_distances_of_other_pairs_Å": {"Ba–Zr": 3.55, "Ba–Ru": 3.55}, "lowest_mixture_of_other_formulas": [{"formula": "Ba4ZrRu3O12", "space_group": "R-3m", "share_of_atoms": 0.667, "formation_energy_eV_per_atom": -2.446, "structure_is_from": "the Materials Project"}, {"formula": "BaZrO3", "space_group": "Pm-3m", "share_of_atoms": 0.333, "formation_energy_eV_per_atom": -3.596, "structure_is_from": "the Materials Project"}], "energy_above_that_mixture_meV_per_atom": 0}, "notes_on_the_results": {"notes": ["Through its 12 O, Ba shares faces with 6 Ba, 4 Zr and 4 Ru, and corners with 12 Ba. Through its 6 O, Zr shares faces with 8 Ba, and corners with 6 Ru. Through its 6 O, Ru shares faces with 8 Ba, and corners with 6 Zr.", "The Ru ions lie on a symmetry axis and, by a rough count from the net moment, may have their d level partly filled. Uniform strains that split it led to no clearly lower state, but no run started from a Jahn–Teller distortion that alternates from ion to ion. So r²SCAN could have missed a gap that needs such a distortion, or an order of the orbitals or charges.", "Its electrons could fill whole bands, but these overlap the next by at least 0.81 eV."]}, "run_times": {"relaxation_and_ground_state": ["The learned potential PET-MAD, first guess at the structure, which DFT may not use (10 atoms): 12 s on 4 vCPUs (AMD EPYC).", "r²SCAN single point, 12 runs: from 7 s (10 atoms, 5×5×5 k-mesh, light settings) to 28 s (20 atoms, 64 k-points, spin-polarised, light settings) on 4 vCPUs (AMD EPYC), summing to 2.5 min.", "r²SCAN single point, 3 runs (spin-polarised): from 25 s (20 atoms, 392 k-points) to 48 s (40 atoms, 256 k-points) on 16 vCPUs (AMD EPYC), summing to 99 s.", "r²SCAN relaxation, 3 runs (spin-polarised): from 10 s (10 atoms, 7×7×7 k-mesh, 4 steps) to 55 s (40 atoms, 100 k-points, 7 steps) on 16 vCPUs (AMD EPYC), summing to 94 s.", "r²SCAN single point (20 atoms, 64 k-points, spin-polarised, light settings): 18 s on 4 vCPUs (AMD EPYC).", "r²SCAN single point with band energies (10 atoms, 1,024 k-points, bands at 72 k-points, spin-polarised): 12 s on 16 vCPUs (AMD EPYC).", "r²SCAN single point with band energies (10 atoms, 1,024 k-points, bands at 5 k-points, spin-polarised): 17 s on 4 vCPUs (AMD EPYC).", "Together these used 68 vCPU-minutes."]}}